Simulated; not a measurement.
{"formula": "Fe3O4", "space_group": "Imma", "property": "sound speeds, the Debye temperature, and rough estimates of the thermal conductivity", "method": {"name": "Christoffel's equation for sound, starting from the crystal as relaxed in r²SCAN+U (U = 2.5 eV on Fe)", "program": "dft", "in_general": "The elastic constants, from strained cells in the ground state's own method, give the speeds and the Debye temperature. Cahill's model gives the conductivity of a glass, and Slack's formula a rough one for the crystal, with no scattering calculated and the anharmonicity guessed from Poisson's ratio. In our test on 51 measured crystals, with r²SCAN's elastic constants, Slack's was typically off by a factor of 2.6, either way. The ground state's own program gives the stresses. Our own scripts fit the elastic constants to them, and apply the published formulas."}, "values": {"longitudinal_sound_speed_of_a_polycrystal_in_km/s": null, "shear_sound_speed_of_a_polycrystal_in_km/s": null, "Debye_mean_of_the_sound_speeds_in_km/s": null, "highest_sound_speed_in_any_direction_in_km/s": null, "lowest_sound_speed_in_any_direction_in_km/s": null, "acoustic_impedance_of_a_polycrystal_in_MRayl": null, "Debye_temperature_from_the_elastic_constants_in_K": null, "least_lattice_thermal_conductivity_at_300_K_by_Cahill's_model_in_W/(m_K)": null, "lattice_thermal_conductivity_at_300_K_by_Slack's_formula_in_W/(m_K)": null}, "structure": {"cell": {"a": 5.914, "b": 5.979, "c": 8.506}, "sites": [["Fe", "4a", 0, 0, 0], ["Fe", "4c", 0.25, 0.25, 0.25], ["Fe", "4e", 0, 0.25, 0.6309], ["O", "8h", 0, 0.0041, 0.2382], ["O", "8i", 0.2358, 0.25, 0.9982]], "relaxed_in": "r²SCAN+U (U = 2.5 eV on Fe)", "starting_structure": "a measured one from the Crystallography Open Database"}, "notes_on_the_results": {"notes": ["Sound, from the elastic constants by the DFT code's r²SCAN+U: not settled. A strained cell lies 1.0 meV per atom lower than it would if its stress were linear in the strain, so the stresses give no reliable elastic constants. That can happen where a strain lets an open shell's orbitals or spins settle into another state, or where the crystal is near an instability."]}, "run_times": {"this_calculation": ["r²SCAN+U relaxation in a fixed cell for the elastic constants, 7 runs (14 atoms, 12×12×12 k-mesh, spin-polarised): from 3.0 min (1 step) to 40 min (9 steps) on 16 vCPUs, summing to 2.6 h.", "r²SCAN+U single point for the elastic constants (14 atoms, 12×12×12 k-mesh, spin-polarised): 1.7 min on 16 vCPUs (Intel Xeon).", "Together these used 42 vCPU-hours."]}}